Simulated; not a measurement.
{"formula": "UZr3N4", "space_group": "P2/c", "property": "relaxed structure and formation energy", "method": {"name": "r²SCAN", "program": "dft", "known_error": "On compounds of Pa to Cm in our tests, with or without rVV10, it missed over 50 measured formation enthalpies by 0.07 to 0.08 eV per atom and 147 volumes by 2.2% on average."}, "notes": ["A learned potential took the relaxation's first steps, and DFT finished it. No distortion of lower symmetry was looked for, except any that an order of spins or orbitals brings, so the crystal may be unstable against one.", "The values with spin–orbit coupling rest on a further run, with no atom moved and the spins started along c. All the others leave it out. With Pa to Cm we haven't tested the coupling's effect on the formation energy against measurement, and it can differ much between functionals and between programs.", "The hull is built from a list of measured and predicted phases of these elements, in the same method. Most of those were relaxed by a learned potential and then loosely by DFT, which in a few left the potential's cell as it was.", "In our tests the cohesive energies of 22 transition metals missed by 0.4 eV per atom on average, and a compound carries its elements' errors in proportion.", "In our tests the cohesive energies of Th to Cm missed by up to 1 eV per atom.", "The states at the Fermi level are averaged over about 0.1 eV.", "A label such as Zr1 counts that element's sites, in the structure's order.", "The formation energy is relative to α-U, ω-Zr (lower in r²SCAN than its usual form) and N₂ molecules.", "Our list of phases has no other structure of this formula, so none was compared.", "A partly filled 5f shell has several states in r²SCAN, and a calculation can end in one that is up to 0.1 eV per atom above the lowest, with another gap and another ranking of the magnetic orders. In our tests, r²SCAN's volumes for metals with moments on uranium ran from 4% too small to 7% too large. In our tests against measurement, r²SCAN bound U₂N₃ too strongly, by 0.12 to 0.15 eV per atom, though it had UN's formation energy right.", "The moments on uranium are the spins alone, without the orbital moment, which opposes the spin and is usually as large or larger. The real moments on uranium, and their order, may be quite different, and in many such metals they vanish.", "Uranium has no stable isotope, so this crystal is radioactive.", "DFT can miss strong correlation in the 5f bands of uranium, so the real states at the Fermi level may be quite different.", "r²SCAN can give a metal moments that are too large, or that the real one lacks, and can choose the wrong order."], "caution": "Some of these results are doubtful; see the notes after them.", "structure": {"cell": {"a": 5.747, "b": 6.571, "c": 5.687, "beta": 109.29}, "sites": [["U", "2e", 0, 0.1255, 0.25], ["Zr", "2e", 0, 0.6261, 0.25], ["Zr", "2f", 0.5, 0.3784, 0.25], ["Zr", "2f", 0.5, 0.8727, 0.25], ["N", "4g", 0.2534, 0.3765, 0.5009], ["N", "4g", 0.2613, 0.1298, 0.0027]], "relaxed_in": "r²SCAN", "before_relaxation": {"source": "a calculated one from the Alexandria database", "space_group": "P2/c", "cell": {"a": 5.731, "b": 6.609, "c": 5.733, "beta": 109.44}, "sites": [["U", "2e", 0, 0.1293, 0.25], ["Zr", "2e", 0, 0.6248, 0.25], ["Zr", "2f", 0.5, 0.3789, 0.25], ["Zr", "2f", 0.5, 0.873, 0.25], ["N", "4g", 0.2492, 0.3731, 0.4976], ["N", "4g", 0.2525, 0.127, 0.0024]]}}, "values": {"formation_energy_eV_per_atom": -1.832, "energy_above_hull_meV_per_atom": 38, "cohesive_energy_eV_per_atom": 7.04, "band_gap_eV": 0.0, "states_at_fermi_level_per_eV_per_atom": 0.51, "unenhanced_sommerfeld_coefficient_mJ_per_K2_per_mol_of_atoms": 1.21, "density_g_per_cm3": 9.3, "volume_Å3_per_atom": 12.67, "magnetic_order": "antiferromagnetic", "kind_of_order_is_decided_in_this_method": false, "net_moment_μB_per_formula_unit": 0.0, "formation_energy_with_spin_orbit_eV_per_atom": -1.846, "band_gap_with_spin_orbit_eV": 0.0, "states_at_fermi_level_with_spin_orbit_per_eV_per_atom": 0.54, "dimensions_of_bonding": 3, "is_polar": false, "nearest_neighbours_Å": {"Zr–N": 2.29, "U–N": 2.35}, "neighbours": {"U": "6 N (2 at 2.35, 2 at 2.37 and 2 at 2.39 Å), 10 Zr at 3.28 to 3.32 Å and 2 U at 3.29 Å [UN₆ octahedron]", "Zr1": "6 N at 2.34 Å, 4 U (3 at 3.28 and 1 at 3.29 Å) and 8 Zr (2 at 3.29, 4 at 3.30 and 2 at 3.31 Å) [ZrN₆ octahedron]", "Zr2": "6 N (2 at 2.29, 2 at 2.30 and 2 at 2.32 Å), 10 Zr at 3.25 to 3.32 Å and 2 U at 3.32 Å [ZrN₆ octahedron]", "Zr3": "6 N (2 at 2.29, 2 at 2.32 and 2 at 2.33 Å), 8 Zr at 3.25 to 3.32 Å and 4 U (2 at 3.31 and 2 at 3.32 Å) [ZrN₆ octahedron]", "N1": "5 Zr (1 at 2.30, 2 at 2.32 and 2 at 2.34 Å) and 1 U at 2.35 Å", "N2": "4 Zr (2 at 2.29, 1 at 2.33 and 1 at 2.34 Å) and 2 U at 2.37 and 2.39 Å"}, "lowest_mixture_of_other_formulas": [{"formula": "ZrN", "space_group": "P6_3/mmc", "share_of_atoms": 0.5, "formation_energy_eV_per_atom": -1.953, "structure_is_from": "our own calculations"}, {"formula": "UZrN2", "space_group": "R-3m", "share_of_atoms": 0.5, "formation_energy_eV_per_atom": -1.786, "structure_is_from": "the Materials Project"}], "energy_above_that_mixture_meV_per_atom": 38}, "notes_on_the_results": {"notes": ["Through its 6 N, U shares edges with 2 U and 10 Zr, and corners with 6 Zr. Through its 6 N, Zr1 shares edges with 4 U and 8 Zr, and corners with 6 Zr (Zr–N–Zr 176 to 179°). Through its 6 N, Zr2 shares edges with 2 U and 10 Zr, and corners with 4 U and 2 Zr (Zr–N–Zr 179°). Through its 6 N, Zr3 shares edges with 4 U and 8 Zr, and corners with 2 U and 4 Zr (Zr–N–Zr 176 to 179°).", "The ZrN in the mixture lies 16 meV per atom below a measured form, which is in space group Fm-3m (COD 1538058).", "The relaxed crystal is itself among the listed phases, one from Alexandria.", "The magnetic order is undecided, since the lowest states are too close to rank with confidence."]}, "run_times": {"relaxation_and_ground_state": ["The learned potential PET-OMat, first guess at the structure, which DFT may not use (16 atoms): 10 s on 4 vCPUs (AMD EPYC).", "r²SCAN single point, 19 runs: from 23 s (16 atoms, 160 k-points, light settings) to 6.3 min (32 atoms, 90 k-points, spin-polarised, light settings) on 4 vCPUs, summing to 49 min.", "r²SCAN single point (64 atoms, 45 k-points, spin-polarised, light settings): 20 s on one H100 GPU.", "r²SCAN single point, 2 runs (spin-polarised): 84 s (16 atoms, 480 k-points) and 2.5 min (32 atoms, 240 k-points) on 16 vCPUs (AMD EPYC).", "r²SCAN relaxation, 4 runs (spin-polarised): from 2.9 min (32 atoms, 105 k-points, 6 steps) to 5.3 min (32 atoms, 96 k-points, 7 steps) on 16 vCPUs (AMD EPYC), summing to 16 min.", "r²SCAN single point with band energies (32 atoms, 240 k-points, bands at 189 k-points, spin-polarised): 4.0 min on 16 vCPUs (AMD EPYC).", "r²SCAN single point with density of states (32 atoms, 75 k-points, 600-point k-mesh for the density of states, spin-polarised): 95 s on 16 vCPUs (AMD EPYC).", "r²SCAN+SOC single point with density of states (32 atoms, 75 k-points, 600-point k-mesh for the density of states): 33 min on 16 vCPUs (AMD EPYC).", "Together these used 19 vCPU-hours and 20 s of an H100."]}}